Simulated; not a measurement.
{"formula": "HgI3", "space_group": "C2", "property": "electric field gradients and quadrupole couplings", "method": {"name": "r²SCAN+rVV10", "program": "dft", "known_error": "These runs use's own PAW data, which differ from the ground state's."}, "notes": ["The gradients are for atoms at rest. Vzz is the tensor's principal value of largest size. A coupling is the size of eQVzz/h, for the isotope's tabulated quadrupole moment Q (Stone, IAEA, INDC(NDS)-0833, 2021). A site's number counts its element's sites in the structure's order.", "Spin–orbit coupling is left out, which can move the gradients at and beside Hg and I. In our tests it moved some heavy elements' by next to nothing, and Bi's in Bi₂Se₃ by over half.", "We haven't compared a gradient at Hg with measurement, so the known error doesn't cover it.", "The remaining notes are on the crystal's structure and ground state.", "The gap of a halide in r²SCAN+rVV10 is typically 25 to 35% too narrow, by our tests.", "With spin–orbit coupling a gap in r²SCAN+rVV10 is usually too narrow, so it needn't be nearer the real one than the gap without."], "caution": "The crystal's structure or ground state is in some doubt; see the notes after the results.", "structure": {"cell": {"a": 12.487, "b": 6.898, "c": 8.508, "beta": 118.06}, "sites": [["Hg", "4c", 0.1863, 0, 0.0804], ["I", "2a", 0, 0.7259, 0], ["I", "2b", 0, 0.7549, 0.5], ["I", "4c", 0.1089, 0.2548, 0.788], ["I", "4c", 0.2364, 0.2625, 0.3658]], "relaxed_in": "r²SCAN+rVV10", "starting_structure": "a calculated one from the Open Quantum Materials Database"}, "values": {"sites": {"Hg": {"Vzz_1e21_V_per_m2": 9.94, "asymmetry": 0.61, "Vzz_axis": "at 58° to its shortest bond (to I)", "isotope": "201Hg", "quadrupole_coupling_size_MHz": 93.1, "highest_NQR_line_MHz": 49.4}, "I1": {"Vzz_1e21_V_per_m2": -52.1, "asymmetry": 0.16, "isotope": "127I", "quadrupole_coupling_size_MHz": 867, "highest_NQR_line_MHz": 259}, "I2": {"Vzz_1e21_V_per_m2": 151, "asymmetry": 0.02, "isotope": "127I", "quadrupole_coupling_size_MHz": 2510, "highest_NQR_line_MHz": 753}, "I3": {"Vzz_1e21_V_per_m2": -51.6, "asymmetry": 0.36, "isotope": "127I", "quadrupole_coupling_size_MHz": 859, "highest_NQR_line_MHz": 251}, "I4": {"Vzz_1e21_V_per_m2": -60.3, "asymmetry": 0.63, "isotope": "127I", "quadrupole_coupling_size_MHz": 1003, "highest_NQR_line_MHz": 282}}}, "ground_state": {"method": "r²SCAN+rVV10", "program": "dft", "energy_above_hull_meV_per_atom": 8, "magnetic_order": "none"}, "notes_on_the_results": {"notes": ["The remaining notes are on the crystal's structure and ground state.", "Learned potentials relaxed some other structures of this formula and put them higher, and DFT didn't calculate them, so one may still be lower."]}, "run_times": {"this_property": ["r²SCAN+rVV10 single point with electric field gradients (8 atoms, 120 k-points): 30 s on 4 vCPUs (Intel Xeon)."]}}